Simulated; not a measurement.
{"formula": "TiV3N4", "space_group": "Pm-3m", "property": "surface energy and work function", "of": {"face": "(1 1 0)", "terminations": ["V2N2, with TiVN2 at 1.48 Å beneath it as cut", "TiVN2, with V2N2 at 1.48 Å beneath it as cut"]}, "method": {"name": "r²SCAN on a slab", "program": "dft", "known_error": "In our r²SCAN tests on four faces of Fe and Ni, work functions were 0.25 to 1.0 eV too low, and Fe's mean surface energy matched measurement; other magnets' are untested."}, "notes": ["The slab was started in the crystal's magnetic order, and no other was tried at the face.", "The surface stress is rough: in our test on one face of a metal, it went from 0.8 to 1.9 N/m with the mesh and the thickness.", "The moments are sizes, for each element's outermost atoms, however deep those lie. Each is within a sphere whose radius is about 0.4 of its atom's shortest bond, so a change in that bond at the face changes the value by that alone.", "The cut breaks 24.3 Ti–V (2.95 to 2.96 Å), 24.3 V–N (2.09 Å), 24.3 V–V (2.95 to 2.96 Å) and 8.1 Ti–N (2.09 Å) bonds per nm², for the two new faces together.", "The slab's two sides differ, so its energy and stress are their means, and any pair of numbers is in the order of the terminations.", "The slab is bare and stoichiometric. A learned potential (PET-OMat) chose its cut and starting positions, from which r²SCAN relaxed it, with its middle held. A reconstruction may have been missed, and no other thickness was tried.", "The remaining notes are on the crystal's structure and ground state.", "r²SCAN can give a metal moments that are too large, or that the real one lacks, and can choose the wrong order."], "caution": "The crystal's structure or ground state is in some doubt; see the notes after the results.", "structure": {"cell": {"a": 4.18}, "sites": [["Ti", "1a", 0, 0, 0], ["V", "3c", 0, 0.5, 0.5], ["N", "1b", 0.5, 0.5, 0.5], ["N", "3d", 0.5, 0, 0]], "relaxed_in": "r²SCAN", "starting_structure": "an ordered model of a disordered alloy, made by putting other elements into a structure from the Materials Project or the Crystallography Open Database and relaxing it with the learned potential PET-OMat", "slab": {"atoms": 64, "thickness_A": 11.9, "surface_cell": {"a": 5.9, "b": 8.36, "gamma": 90.4}}}, "values": {"mean_surface_energy_J_per_m2": 2.78, "work_function_eV": [3.56, 3.61], "mean_tensile_surface_stress_averaged_over_directions_N_per_m": 2.7, "outer_atoms_move_out_from_slab_middle_A": [{"V": -0.25, "N": -0.05}, {"Ti": -0.15, "V": -0.21, "N": -0.05}], "moment_within_spheres_of_topmost_atoms_μB": [{"V": 0.9}, {"V": 1.34}], "their_moment_within_spheres_in_the_crystal_μB": [{"V": 1.34}, {"V": 1.34}]}, "ground_state": {"method": "r²SCAN", "program": "dft", "energy_above_hull_meV_per_atom": 70, "magnetic_order": "antiferromagnetic"}, "notes_on_the_results": {"notes": ["The remaining notes are on the crystal's structure and ground state.", "In its magnetic order, a distortion strains the crystal by up to 0.5%, which is averaged out in the structure that is given."]}, "run_times": {"this_property": ["The learned potential PET-OMat, first guess at the structure, which DFT may not use (16 atoms): 11 s on 4 vCPUs (AMD EPYC).", "The learned potential PET-OMat, screening and relaxations of candidate slabs, 4 runs: from 41 s (at most 96 atoms, 1 face) to 94 s (at most 157 atoms, 2 faces) on 16 vCPUs (AMD EPYC), summing to 4.8 min.", "r²SCAN relaxation in a fixed cell, 3 runs (spin-polarised, cell with vacuum): from 3.0 min (48 atoms, 49 k-points, 7 steps) to 10 min (96 atoms, 20 k-points, 7 steps) on 16 vCPUs (AMD EPYC), summing to 17 min.", "r²SCAN single point, 5 runs (spin-polarised): from 54 s (16 atoms, 1,470 k-points) to 4.0 min (64 atoms, 70 k-points, cell with vacuum) on 16 vCPUs (AMD EPYC), summing to 10 min.", "r²SCAN single point (96 atoms, 42 k-points, spin-polarised, cell with vacuum): 6.0 min on 32 vCPUs (AMD EPYC).", "r²SCAN relaxation in a fixed cell, with its SCF unconverged, 2 runs (96 atoms, 20 k-points, spin-polarised, cell with vacuum): 89 min to 2.3 h each on 16 vCPUs (AMD EPYC).", "r²SCAN relaxation in a fixed cell, out of memory (96 atoms, 20 k-points, spin-polarised, cell with vacuum): 4 s on 32 vCPUs (AMD EPYC).", "Together these used 72 vCPU-hours.", "These runs were for 4 cuts of its faces together."]}}